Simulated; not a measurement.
{"formula": "GaPO2S2", "space_group": "P1", "property": "band gap", "method": {"name": "HSE06, without phonons or spin–orbit coupling, but for the values that name the coupling", "program": "dft", "known_error": "In our tests on crystals other than halides to which it gave 4 to 6 eV, HSE06 missed 14 measured band gaps by 0.4 eV on average, nearly always too narrow, and 28 edges of absorption by as much, either way."}, "notes": ["HSE06's band edges were sought on its k-mesh, at points where the ground state's bands lie at or near their edges, and where its own levels pointed to a narrower gap. So a place that symmetry doesn't fix is usually taken from those bands, and is only rough.", "Coordinates of k are in the reciprocal axes of the conventional cell."], "structure": {"cell": {"a": 5.099, "b": 5.349, "c": 5.424, "alpha": 94.08, "beta": 115.55, "gamma": 114.75}, "sites": [["Ga", "1a", 0, 0, 0], ["P", "1a", 0.4985, 0.2301, 0.7688], ["O", "1a", 0.2513, 1.0004, 0.8345], ["O", "1a", 0.7231, 0.1203, 0.7445], ["S", "1a", 0.2837, 0.3543, 0.4252], ["S", "1a", 0.759, 0.6021, 0.1072]], "relaxed_in": "r²SCAN", "starting_structure": "a calculated one from the Open Quantum Materials Database"}, "values": {"band_gap_eV": 4.32, "gap_type": "indirect", "valence_top_at": "zone-boundary point k = (0, 0.5, −0.5)", "conduction_bottom_at": "near k = (−0.11, 0.18, 0.48)", "least_direct_gap_eV": 4.74, "least_direct_gap_at": "near k = (−0.05, 0.24, 0.43)", "band_gap_with_spin_orbit_eV": 4.31}, "ground_state": {"method": "r²SCAN", "program": "dft", "energy_above_hull_meV_per_atom": 83, "band_gap_eV": 3.5, "magnetic_order": "none"}, "notes_on_the_results": {"notes": ["The gap with spin–orbit coupling is HSE06's, less the 0.01 eV that the coupling takes from the gap in r²SCAN on this structure."]}, "run_times": {"this_property": ["HSE06 single point with band energies (6 atoms, 60 k-points, bands at 7 k-points): 13 s on 16 vCPUs (AMD EPYC).", "r²SCAN+SOC single point with band energies (6 atoms, 80 k-points, with a search for the band edges over many further k-points): 14 s on 16 vCPUs (AMD EPYC).", "Together these used 7.2 vCPU-minutes.", "Of these, the runs added for a study of the band edges with spin–orbit coupling (methods run: r²SCAN+SOC) used 3.7 vCPU-minutes.", "A calculation may also rest on runs that weren't added for it."]}}